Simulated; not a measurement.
{"formula": "C11H16N2O4S", "space_group": "P2_1", "property": "orbital make-up of the electronic states", "method": {"name": "r²SCAN+rVV10, with Löwdin's projections of the states", "program": "our DFT code", "known_error": "In our tests on 61 crystals, our DFT code and VASP agreed within 0.05 eV on a centre and 1 point on a share nine times in ten, but another choice of orbitals often changes a share by 10 to 60% of itself, and typically moves a centre by 0.1 eV, or by 0.3 for an early metal's d and 0.7 for a metal's p."}, "notes": ["Our DFT code projects the states on free atoms' orbitals, made orthogonal by Löwdin's method, and our own script averages over energy, so counts and shares are approximate.", "A shell's centre is the mean energy of the middle 80% of its filled states, over all its element's atoms, and its marks are the means around their 10% and 90% points. Its count includes its share of the bonds, so a formally empty shell has one too.", "Energies are from the valence-band top, and states are counted down to −12 eV. A shell may have gaps between its marks, so its centre is a mean and needn't be a level. Weight in a distant band can pull a mark far out, and the centre too.", "The shares of the highest filled and the lowest empty state are means over any states that are degenerate with them. Those within 0.3 eV can differ, since a flatter band nearby can outweigh that state.", "The rest of the states lies in shells that aren't named, such as most elements' outer s, or in no orbital, as between the atoms.", "The remaining notes are on the crystal's structure and ground state.", "In a crystal of molecules, the gap in r²SCAN+rVV10 was typically 35 to 45% narrower than by G₀W₀ in our tests."], "caution": "Some of these results are doubtful; see the notes after them.", "structure": {"cell": {"a": 9.273, "b": 7.127, "c": 9.828, "beta": 103.47}, "sites": [["C", "2a", 0.0456, -0.0191, 0.3738], ["C", "2a", 0.0893, 0.1422, 0.29], ["C", "2a", 0.1042, 0.859, 0.8278], ["C", "2a", 0.1326, 0.8151, 0.9784], ["C", "2a", 0.2139, 1, 0.8545], ["C", "2a", 0.2551, 0.9604, 0.0051], ["C", "2a", 0.2468, 0.2016, 0.3653], ["C", "2a", 0.288, 0.4193, 0.8842], ["C", "2a", 0.3017, 0.3682, 0.2952], ["C", "2a", 0.3646, 0.2571, 0.8324], ["C", "2a", 0.4044, 0.7542, 0.6606], ["H", "2a", 0.0122, 0.862, 0.6191], ["H", "2a", 0.0447, 0.7011, 0.3946], ["H", "2a", 0.086, 0.0994, 0.1826], ["H", "2a", 0.094, 0.78, 0.2412], ["H", "2a", 0.2176, 0.3719, 0.9523], ["H", "2a", 0.2317, 0.4912, 0.2959], ["H", "2a", 0.2473, 0.236, 0.474], ["H", "2a", 0.2203, 0.497, 0.7966], ["H", "2a", 0.3009, 0.336, 0.1864], ["H", "2a", 0.32, 0.0815, 0.3663], ["H", "2a", 0.2892, 0.7868, 0.6113], ["H", "2a", 0.3717, 0.5146, 0.9434], ["H", "2a", 0.4449, 0.189, 0.9166], ["H", "2a", 0.4193, 0.296, 0.7499], ["H", "2a", 0.4333, 0.6202, 0.6203], ["H", "2a", 0.4185, 0.7452, 0.7736], ["O", "2a", 0.0034, 0.5162, 0.5214], ["O", "2a", 0.0769, 0.7101, 0.0506], ["O", "2a", 0.2545, 0.1158, 0.7677], ["O", "2a", 0.3461, 1.0171, 0.1074], ["N", "2a", 0.0135, 0.7971, 0.7132], ["N", "2a", 0.071, 0.8078, 0.3358], ["S", "2a", 0.4856, 0.4434, 0.3834]], "relaxed_in": "r²SCAN+rVV10", "starting_structure": "a measured one from the Crystallography Open Database"}, "values": {"filled_shells": {"C 2p": {"electrons_per_atom": 2.6, "centre_eV": -5.99, "lower_mark_eV": -9.6, "upper_mark_eV": -3.1}, "H 1s": {"electrons_per_atom": 0.6, "centre_eV": -6.17, "lower_mark_eV": -10.6, "upper_mark_eV": -3.5}, "O 2p": {"electrons_per_atom": 4.5, "centre_eV": -4.6, "lower_mark_eV": -8.3, "upper_mark_eV": -1.2}, "N 2p": {"electrons_per_atom": 3.9, "centre_eV": -6.61, "lower_mark_eV": -11.1, "upper_mark_eV": -1.8}, "S 3p": {"electrons_per_atom": 4.0, "centre_eV": -2.23, "lower_mark_eV": -6.1, "upper_mark_eV": -0.1}}, "shares_within_0.3_eV_of_the_valence_band_top_percent": {"S 3p": 81, "C 2p": 7, "H 1s": 6, "O 2p": 3, "N 2p": 1, "the rest": 2}, "shares_within_0.3_eV_of_the_conduction_band_bottom_percent": {"C 2p": 67, "O 2p": 27, "N 2p": 1, "H 1s": 1, "the rest": 3}, "shares_of_the_highest_filled_state_percent": {"S 3p": 78, "C 2p": 8, "H 1s": 6, "O 2p": 4, "N 2p": 2, "the rest": 2}, "shares_of_the_lowest_empty_state_percent": {"C 2p": 67, "O 2p": 27, "N 2p": 1, "H 1s": 1, "the rest": 4}}, "ground_state": {"method": "r²SCAN+rVV10", "program": "our DFT code", "energy_above_hull_meV_per_atom": 215, "magnetic_order": "none"}, "notes_on_the_results": {"notes": ["What a shell has below the lowest energy that is counted, as in the 2s bands of N, O and F, is left out, so its count can be short. That limit may run through a band here, so the marks and centres of H 1s and N 2p may depend on it.", "The remaining notes are on the crystal's structure and ground state.", "The crystal's relaxation moved far from the starting structure.", "Its volume ends 8% smaller than in the measured structure from which it began. The calculation leaves out thermal and zero-point expansion."]}, "run_times": {"this_property": ["Our DFT code, r²SCAN+rVV10 single point with density of states (68 atoms, 36 k-points, 288-point k-mesh for the density of states): 5.1 min on 16 vCPUs (Intel Xeon)."]}}